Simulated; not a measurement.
{"formula": "La2MnVO6", "space_group": "P2_1/c", "property": "magnetic ground state among collinear orders", "method": {"name": "r²SCAN+U (U = 1.7 eV on Mn and 1 eV on V)", "program": "dft", "known_error": "On oxides and halides with a U in our tests, it told rightly whether a magnet has a net moment or is an antiferromagnet in 158 of 184, missed measured ordered moments by 0.3 μB on average, and gave an order to 10 of 11 that really have none."}, "notes": ["The moments are spins alone, and a site's is that within a sphere whose radius is about 0.4 of its atom's shortest bond.", "A label such as O1 counts that element's sites, in the structure's order.", "In our tests on oxides, the gap in r²SCAN with a U missed measured ones by 0.5 eV on average, and was about as often too wide as too narrow."], "caution": "Some of these results are doubtful; see the notes after them.", "structure": {"cell": {"a": 5.586, "b": 5.614, "c": 9.73, "beta": 125.02}, "sites": [["La", "4e", 0.2559, 0.0416, 0.7485], ["Mn", "2a", 0, 0, 0], ["V", "2d", 0.5, 0, 0.5], ["O", "4e", 0.1749, 0.0207, 0.2598], ["O", "4e", 0.2614, 0.6969, 0.0438], ["O", "4e", 0.3537, 0.2248, 0.0466]], "relaxed_in": "r²SCAN+U (U = 1.7 eV on Mn and 1 eV on V)", "starting_structure": "a calculated one from the Materials Project"}, "values": {"magnetic_order": "ferromagnetic", "kind_of_order_is_decided_in_this_method": false, "net_moment_μB_per_formula_unit": 6.0, "magnetisation_T": 0.56, "site_moments_μB": {"Mn": 4.1, "V": 0.94, "O1": 0.03}, "list_of_orders": [{"order": "parallel spins", "energy_meV_per_magnetic_atom": 0}, {"order": "spins opposed in none of the Mn–V pairs at 3.96 Å, half at 3.98 Å and none of the Mn–Mn pairs at 5.59 Å", "energy_meV_per_magnetic_atom": 0.3}, {"order": "spins opposed in none of the Mn–V pairs at 3.96 Å, all at 3.98 Å and none of the Mn–Mn pairs at 5.59 Å", "energy_meV_per_magnetic_atom": 1.5}, {"order": "Mn opposed to V (spins opposed in all of the Mn–V pairs at 3.96 Å, all at 3.98 Å and none of the Mn–Mn pairs at 5.59 Å) (0.7 μB on V)", "energy_meV_per_magnetic_atom": 26}]}, "ground_state": {"method": "r²SCAN+U", "program": "dft", "energy_above_hull_meV_per_atom": 0}, "notes_on_the_results": {"notes": ["By their coarse meshes of k-points, the list's energies can be several meV off.", "The magnetic order is undecided, since the lowest states are too close to rank with confidence. One of them has opposed spins and no net moment, and the values are for another. The pairs that O bridges at over 140° are Mn–O–V at 3.96 Å (152°) and 3.98 Å (152°).", "This is the lowest state found from 16 collinear starts. The list's distances and energies, per Mn or V atom, are from rougher runs with fewer k-points, on the structure relaxed from parallel spins. With the two compared states relaxed and with the full k-points, the best other state lies within 0.1 meV per Mn or V atom of it. The gap depends on the order: in r²SCAN+U and on the same k-points, another state, with opposed spins and no net moment, has a gap that is 0.09 eV wider. The list leaves out further states, from +9.8 up.", "The electrons with a U may settle in several states, and this is the lowest that a search found in this cell."]}}